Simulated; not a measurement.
{"formula": "Ag2CdSnS4", "space_group": "Pc", "property": "surface energy and band edges", "of": {"face": "(0 1 1)", "terminations": ["AgS, with CdS at 0.41 Å beneath it as cut", "AgS, with AgS at 0.39 Å and AgS at 1.25 Å beneath it as cut"]}, "method": {"name": "r²SCAN+rVV10 on a slab", "program": "dft"}, "notes": ["The cut breaks 5.5 Ag–S (2.54 to 2.57 Å) and 2.8 Cd–S (2.53 to 2.54 Å) bonds per nm², for the two new faces together.", "The slab's two sides differ, so its energy and stress are their means, and any pair of numbers is in the order of the terminations.", "The slab is bare and stoichiometric. A learned potential (PET-OMat) chose its cut.", "The values leave out spin–orbit coupling.", "The remaining notes are on the crystal's structure and ground state.", "r²SCAN+rVV10 puts Cu's and Ag's filled d levels too high, so such a compound's gap is typically 0.6 to 1.1 eV too narrow, and can close."], "caution": "Some of these results are doubtful; see the notes after them.", "values": {"mean_surface_energy_J_per_m2": null, "ionisation_energy_eV": null, "electron_affinity_eV": null}, "structure": {"cell": {"a": 6.73, "b": 7.037, "c": 10.608, "beta": 129.5}, "sites": [["Ag", "2a", 0, 0.1566, 0], ["Ag", "2a", 0.2629, 0.3293, 0.7515], ["Cd", "2a", 0.7474, 0.324, 0.2448], ["Sn", "2a", 0.4981, 0.1742, 0.4981], ["S", "2a", 0.1353, 0.3306, 0.2552], ["S", "2a", 0.3736, 0.1474, 0.9961], ["S", "2a", 0.6271, 0.3324, 0.7421], ["S", "2a", 0.8579, 0.1781, 0.5]], "relaxed_in": "r²SCAN+rVV10", "starting_structure": "a calculated one from the Open Quantum Materials Database", "slab": {"atoms": 48, "thickness_A": 16.0, "surface_cell": {"a": 6.73, "b": 10.8, "gamma": 89.9}}}, "ground_state": {"method": "r²SCAN+rVV10", "program": "dft", "energy_above_hull_meV_per_atom": 6, "magnetic_order": "none"}, "notes_on_the_results": {"notes": ["As cut, the slab seems to have an electric field inside, from a polar cut or from charge that passes between its sides, and it wasn't relaxed. Another termination of this face needn't have one. Such a field tilts a slab's levels, and makes its energy depend on its thickness. So its figures are unreliable, and none is given as a value."], "on_the_method": {"known_error": "None applies, since it gives no value."}}, "run_times": {"this_property": ["The learned potential PET-OMat, first guess at the structure, which DFT may not use (16 atoms): 16 s on 4 vCPUs (AMD EPYC).", "The learned potential PET-OMat, screening and relaxations of candidate slabs, 5 runs (at most 128 atoms): from 27 s (1 face) to 8.1 min (16 faces) on 16 vCPUs, summing to 15 min.", "r²SCAN+rVV10 relaxation in a fixed cell, 2 runs (12 k-points, cell with vacuum, 5 steps): 35 s (32 atoms) and 60 s (48 atoms) on 16 vCPUs (AMD EPYC).", "r²SCAN+rVV10 single point, 25 runs: from 13 s (16 atoms, 100 k-points) to 3.4 min (48 atoms, 72 k-points, cell with vacuum) on 16 vCPUs (AMD EPYC), summing to 30 min.", "r²SCAN+rVV10 single point (32 atoms, 6 k-points, cell with vacuum): 36 s on 4 vCPUs (AMD EPYC).", "r²SCAN+rVV10 single point with band energies (48 atoms, 20 k-points, bands at 20 k-points, cell with vacuum): 93 s on 16 vCPUs (AMD EPYC).", "r²SCAN+rVV10 single point with band energies (16 atoms, 54 k-points, bands at 1 k-point): 26 s on 4 vCPUs (AMD EPYC).", "HSE06 single point (16 atoms, 54 k-points): 37 s on 32 vCPUs (AMD EPYC).", "HSE06 single point (32 atoms, 6 k-points, cell with vacuum): 99 s on 16 vCPUs (AMD EPYC).", "Together these used 14 vCPU-hours.", "These runs were for 8 cuts of its faces together."]}}